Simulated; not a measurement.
{"formula": "Cu2FeTi3(PO4)6", "space_group": "P1", "property": "electric field gradients and quadrupole couplings", "method": {"name": "r²SCAN+U (U = 3 eV on Cu, 2.5 eV on Fe and 1.4 eV on Ti)", "program": "dft", "known_error": "In our tests on 74 crystals, none a known magnet or with a U, 83 quadrupole couplings lay typically 10% from the measured ones, but small ones can be far off, and in four salts with nearly degenerate d orbitals Fe's Mössbauer splittings were mostly 1.6 to 3 times too large."}, "notes": ["The gradients are for atoms at rest. Vzz is the tensor's principal value of largest size. A coupling is the size of eQVzz/h, for the isotope's tabulated quadrupole moment Q (Stone, IAEA, INDC(NDS)-0833, 2021). A site's number counts its element's sites in the structure's order.", "The gradients are those of the magnetic state, whose order, uneven filling of the orbitals or slight distortion can give a site a gradient or an asymmetry that the structure's symmetry forbids. Where it makes a site's atoms differ, the largest is given. An NQR line leaves out the hyperfine field of that order, which would split it.", "The remaining notes are on the crystal's structure and ground state.", "r²SCAN+U can choose the wrong magnetic order, or give one to a crystal that really has none.", "With a U, an order of the d orbitals can distort a crystal far more than it really does."], "caution": "Some of these results are doubtful; see the notes after them.", "structure": {"cell": {"a": 8.44, "b": 8.561, "c": 8.579, "alpha": 60.21, "beta": 61.04, "gamma": 60.48}, "sites": [["Cu", "1a", 0, 0, 0], ["Cu", "1a", 0.4817, 0.5662, 0.3649], ["Fe", "1a", 0.4283, 0.8688, 0.8458], ["Ti", "1a", 0.0739, 0.6491, 0.6447], ["Ti", "1a", 0.564, 0.153, 0.1414], ["Ti", "1a", 0.9141, 0.3701, 0.3652], ["P", "1a", 0.2317, 0.9811, 0.2397], ["P", "1a", 0.2366, 0.5544, 0.9635], ["P", "1a", 0.2531, 0.2625, 0.5335], ["P", "1a", 0.7409, 0.7608, 0.459], ["P", "1a", 0.7502, 0.4631, 0.0306], ["P", "1a", 0.7568, 0.0422, 0.7537], ["O", "1a", 0.0569, 0.1342, 0.3099], ["O", "1a", 0.0619, 0.5037, 0.1223], ["O", "1a", 0.0733, 0.3285, 0.4846], ["O", "1a", 0.2153, 0.9688, 0.0759], ["O", "1a", 0.2223, 0.746, 0.9512], ["O", "1a", 0.2382, 0.0994, 0.7212], ["O", "1a", 0.2468, 0.5719, 0.7725], ["O", "1a", 0.2489, 0.7855, 0.403], ["O", "1a", 0.2652, 0.4297, 0.5456], ["O", "1a", 0.4169, 0.019, 0.181], ["O", "1a", 0.4205, 0.391, 0.0043], ["O", "1a", 0.4313, 0.205, 0.3709], ["O", "1a", 0.5587, 0.8102, 0.6162], ["O", "1a", 0.567, 0.6237, 0.001], ["O", "1a", 0.5748, 0.0079, 0.8083], ["O", "1a", 0.741, 0.4372, 0.2275], ["O", "1a", 0.7425, 0.6004, 0.4237], ["O", "1a", 0.7506, 0.931, 0.271], ["O", "1a", 0.757, 0.2332, 0.5931], ["O", "1a", 0.7643, 0.2703, 0.0445], ["O", "1a", 0.7725, 0.0483, 0.9244], ["O", "1a", 0.9194, 0.7016, 0.5078], ["O", "1a", 0.9303, 0.5044, 0.8739], ["O", "1a", 0.9355, 0.8794, 0.6951]], "relaxed_in": "r²SCAN+U (U = 3 eV on Cu, 2.5 eV on Fe and 1.4 eV on Ti)", "starting_structure": "a calculated one from the Materials Project"}, "values": {"sites": {"Cu1": {"Vzz_1e21_V_per_m2": 17.2, "asymmetry": 0.94, "Vzz_axis": "at 12° to its shortest bond (to O)", "isotope": "63Cu", "quadrupole_coupling_size_MHz": 91.3, "highest_NQR_line_MHz": 51.9}, "Cu2": {"Vzz_1e21_V_per_m2": -3.5, "asymmetry": 0.39, "Vzz_axis": "at 17° to its shortest bond (to O)", "isotope": "63Cu", "quadrupole_coupling_size_MHz": 18.6, "highest_NQR_line_MHz": 9.55}, "Fe": {"Vzz_1e21_V_per_m2": 1.24, "asymmetry": 0.24}, "Ti1": {"Vzz_1e21_V_per_m2": -3.29, "asymmetry": 0.58, "isotope": "49Ti", "quadrupole_coupling_size_MHz": 19.6, "highest_NQR_line_MHz": 4.06}, "Ti2": {"Vzz_1e21_V_per_m2": 1.73, "asymmetry": 0.8, "isotope": "49Ti", "quadrupole_coupling_size_MHz": 10.3, "highest_NQR_line_MHz": 2.06}, "Ti3": {"Vzz_1e21_V_per_m2": 1.28, "asymmetry": 0.36, "isotope": "49Ti", "quadrupole_coupling_size_MHz": 7.64, "highest_NQR_line_MHz": 1.62}, "P1": {"Vzz_1e21_V_per_m2": 1.43, "asymmetry": 0.96}, "P2": {"Vzz_1e21_V_per_m2": 1.48, "asymmetry": 0.14}, "P3": {"Vzz_1e21_V_per_m2": -1.88, "asymmetry": 0.86}, "P4": {"Vzz_1e21_V_per_m2": -1.34, "asymmetry": 0.13}, "P5": {"Vzz_1e21_V_per_m2": -1.44, "asymmetry": 0.72}, "P6": {"Vzz_1e21_V_per_m2": -1.71, "asymmetry": 0.64}, "O1": {"Vzz_1e21_V_per_m2": 9.68, "asymmetry": 0.09, "isotope": "17O", "quadrupole_coupling_size_MHz": 5.99, "highest_NQR_line_MHz": 1.79}, "O2": {"Vzz_1e21_V_per_m2": 9.82, "asymmetry": 0.08, "isotope": "17O", "quadrupole_coupling_size_MHz": 6.08, "highest_NQR_line_MHz": 1.82}, "O3": {"Vzz_1e21_V_per_m2": 9.53, "asymmetry": 0.12, "isotope": "17O", "quadrupole_coupling_size_MHz": 5.9, "highest_NQR_line_MHz": 1.76}, "O4": {"Vzz_1e21_V_per_m2": 9.59, "asymmetry": 0.81, "isotope": "17O", "quadrupole_coupling_size_MHz": 5.94, "highest_NQR_line_MHz": 1.62}, "O5": {"Vzz_1e21_V_per_m2": 9.59, "asymmetry": 0.74, "isotope": "17O", "quadrupole_coupling_size_MHz": 5.94, "highest_NQR_line_MHz": 1.64}, "O6": {"Vzz_1e21_V_per_m2": 9.38, "asymmetry": 0.55, "isotope": "17O", "quadrupole_coupling_size_MHz": 5.81, "highest_NQR_line_MHz": 1.65}, "O7": {"Vzz_1e21_V_per_m2": 9.25, "asymmetry": 0.25, "isotope": "17O", "quadrupole_coupling_size_MHz": 5.73, "highest_NQR_line_MHz": 1.7}, "O8": {"Vzz_1e21_V_per_m2": 9.18, "asymmetry": 0.83, "isotope": "17O", "quadrupole_coupling_size_MHz": 5.68, "highest_NQR_line_MHz": 1.55}, "O9": {"Vzz_1e21_V_per_m2": 9.27, "asymmetry": 0.62, "isotope": "17O", "quadrupole_coupling_size_MHz": 5.74, "highest_NQR_line_MHz": 1.62}, "O10": {"Vzz_1e21_V_per_m2": 9.88, "asymmetry": 0.06, "isotope": "17O", "quadrupole_coupling_size_MHz": 6.11, "highest_NQR_line_MHz": 1.83}, "O11": {"Vzz_1e21_V_per_m2": 9.89, "asymmetry": 0.09, "isotope": "17O", "quadrupole_coupling_size_MHz": 6.12, "highest_NQR_line_MHz": 1.83}, "O12": {"Vzz_1e21_V_per_m2": 9.98, "asymmetry": 0.18, "isotope": "17O", "quadrupole_coupling_size_MHz": 6.18, "highest_NQR_line_MHz": 1.84}, "O13": {"Vzz_1e21_V_per_m2": 10.0, "asymmetry": 0.12, "isotope": "17O", "quadrupole_coupling_size_MHz": 6.19, "highest_NQR_line_MHz": 1.85}, "O14": {"Vzz_1e21_V_per_m2": 9.92, "asymmetry": 0.2, "isotope": "17O", "quadrupole_coupling_size_MHz": 6.14, "highest_NQR_line_MHz": 1.83}, "O15": {"Vzz_1e21_V_per_m2": 10.3, "asymmetry": 0.1, "isotope": "17O", "quadrupole_coupling_size_MHz": 6.38, "highest_NQR_line_MHz": 1.91}, "O16": {"Vzz_1e21_V_per_m2": 9.11, "asymmetry": 0.81, "isotope": "17O", "quadrupole_coupling_size_MHz": 5.64, "highest_NQR_line_MHz": 1.54}, "O17": {"Vzz_1e21_V_per_m2": 9.32, "asymmetry": 0.32, "isotope": "17O", "quadrupole_coupling_size_MHz": 5.77, "highest_NQR_line_MHz": 1.7}, "O18": {"Vzz_1e21_V_per_m2": 9.22, "asymmetry": 0.56, "isotope": "17O", "quadrupole_coupling_size_MHz": 5.71, "highest_NQR_line_MHz": 1.62}, "O19": {"Vzz_1e21_V_per_m2": 9.48, "asymmetry": 0.17, "isotope": "17O", "quadrupole_coupling_size_MHz": 5.87, "highest_NQR_line_MHz": 1.75}, "O20": {"Vzz_1e21_V_per_m2": 9.21, "asymmetry": 0.68, "isotope": "17O", "quadrupole_coupling_size_MHz": 5.7, "highest_NQR_line_MHz": 1.59}, "O21": {"Vzz_1e21_V_per_m2": 9.33, "asymmetry": 0.88, "isotope": "17O", "quadrupole_coupling_size_MHz": 5.78, "highest_NQR_line_MHz": 1.56}, "O22": {"Vzz_1e21_V_per_m2": 9.65, "asymmetry": 0.02, "isotope": "17O", "quadrupole_coupling_size_MHz": 5.97, "highest_NQR_line_MHz": 1.79}, "O23": {"Vzz_1e21_V_per_m2": 9.89, "asymmetry": 0.1, "isotope": "17O", "quadrupole_coupling_size_MHz": 6.12, "highest_NQR_line_MHz": 1.83}, "O24": {"Vzz_1e21_V_per_m2": 9.71, "asymmetry": 0.05, "isotope": "17O", "quadrupole_coupling_size_MHz": 6.01, "highest_NQR_line_MHz": 1.8}}}, "ground_state": {"method": "r²SCAN+U", "program": "dft", "energy_above_hull_meV_per_atom": 17, "magnetic_order": "ferrimagnetic", "kind_of_order_is_decided_in_this_method": false}, "notes_on_the_results": {"notes": ["By Löwdin's projections, Cu1's d orbitals hold 9.38 electrons, and dxy + dx²−y² − (dxz + dyz)/2 − dz² is +0.50, with z along the axis of Vzz; Cu2's d orbitals hold 9.70 electrons, and dxy + dx²−y² − (dxz + dyz)/2 − dz² is +0.16, with z along the axis of Vzz. These counts move charge from anions to cations, so they compare only between sites with like neighbours, and to about 0.03 electron. A positive imbalance makes Vzz more positive, but uneven p orbitals, which aren't counted, often outweigh it.", "At Fe, Ti1, Ti2, Ti3, P1, P2, P3, P4, P5, P6, O1, O2, O3, O4, O5, O6, O7, O8, O9, O10, O11, O12, O13, O14, O15, O16, O17, O18, O19, O20, O21, O22, O23 and O24, a coarser mesh of k-points may change the gradient by up to a quarter, or by 0.04 × 10²¹ V/m² where it is small.", "Where the asymmetry is near 1, Vzz's sign and axis say little.", "The remaining notes are on the crystal's structure and ground state.", "The crystal's relaxation moved far from the starting structure.", "The crystal's relaxation began in space group R3 with 36 atoms in the primitive cell, and didn't keep that symmetry.", "The lowest calculated mixture of competing phases rests on the fitted energy of Cu, with which that metal's compounds are usually off by 0.1 eV for each of its atoms, and seldom by over 0.3. Alloys and other metal-rich compounds of Cu are left out in r²SCAN+U, and one of them might lower the mixture.", "The magnetic order is undecided, since the lowest states are too close to rank with confidence.", "The electrons with a U may settle in several states, and this is the lowest that a search found in this cell.", "The ground state's Fermi level lies less than 0.1 eV above a gap of about 1.0 eV, with 1 electron between them for every 36 atoms, and less than 0.1 eV below a gap of about 1.3 eV, with 1 hole between them for every 36 atoms.", "The crystal comes out as a metal with its U, which suits insulators: a U favours moments, and an order of charges or orbitals that would open a gap can be missed."]}, "run_times": {"this_property": ["r²SCAN+U single point with electric field gradients, 2 runs (36 atoms, spin-polarised): 4.7 min (5×5×5 k-mesh) and 8.9 min (6×6×6 k-mesh) on 16 vCPUs (AMD EPYC).", "r²SCAN+U single point (36 atoms, 6×6×6 k-mesh, spin-polarised): 12 min on 16 vCPUs (AMD EPYC).", "Together these used 6.9 vCPU-hours."]}}